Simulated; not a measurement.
{"series": "the vacancy at site 106 in a stack of Si₀.₇₅Ge₀.₂₅ on Si(001), and in stacks of the same bonding, by the alloy's share of Ge", "what_changes": "the alloy's share of Ge", "about": "These values are gathered from the members' own records, and the series may have further members that aren't given here. A pair of members is compared in the methods that have both. The methods disagree on it if two put it in opposite orders, each by more than any stated margin, and it's otherwise too close to tell if one is within that margin. Signs are counted likewise. A percentage is null where the mean size is within the margin. Agreement between methods doesn't show that they're right.", "quantities": [{"quantity": "the level 0/−1, in eV over the valence edge that each member names", "methods_and_checks": ["Plane-wave PAW DFT, with waves that fade out about a cutoff of 510 eV and end at 561, the one k-point (¼, ¼, ¼) and 0.01 eV of Gaussian smearing. The meta-GGA r²SCAN and the screened hybrid HSE06 each relaxed all the atoms, at a fixed lattice. Each cell is a periodic stack of 200 to 350 atoms or so, and a charge's images are corrected for in a model of layered dielectrics. Each charge has the lowest form that a search found near that site with the charge kept at the defect. Where a level lies outside the stack's gap, one of its charges is only metastable, and may lie several eV over a form that gives its carrier to the bands. A layer's band edges are calculated apart, in the same functional on a k-mesh, and lined up by the potential at its inner atoms. They are the bulk material's, and lack a thin layer's confinement, though a monolayer's are those of the lone sheet. A crystal's have r²SCAN's shift from spin–orbit coupling, which nothing else has, and a glass's lie in the tails of its bands. Against 10 measured levels of dangling bonds at Si and SiC under SiO₂, HSE06 was 0.58 eV off on average (28% of the gap). That failed our check, as it did no better between like cases than predicting no change. On Si its +1/0 levels were on average 0.31 eV too low (28%), and its 0/−1 levels 0.13 eV too high (12%). On SiC those of a C adatom over a second-layer C, which may not be the measured centre, were 2.01 eV too high (62%). Against 46 measured levels of main-group defects in bulk crystals, placed in the middle of such stacks' channels, HSE06 gave a value for 43, and was 0.13 eV off on average (7% of the gap). That missed our marks, but beat predicting no change between like cases. Against 24 measured levels of transition metals placed likewise, HSE06 was 0.18 eV off on average (13% of the gap). That passed our check. Against 7 measured valence offsets of heterojunctions, HSE06 was 0.12 eV off on average (23% of their size). That missed our marks, but beat predicting no change between like cases. HSE06's isotropic hyperfine couplings were a median of 22% from 9 measured ones. That missed our marks, but beat predicting no change between like cases."], "members": [{"member": "25%: a vacancy of Ge, 2.1 Å into the Si₀.₇₅Ge₀.₂₅ from interface 1, the (001) interface of Si₀.₇₅Ge₀.₂₅ under Si (at Ge106, which was bonded to four Si), from the valence edge of Si₀.₇₅Ge₀.₂₅", "note": "In r²SCAN charge +2 lies 0.39 eV lower, by its relaxation alone, once the defect has moved to a site nearby, which isn't counted here. In r²SCAN charge +1 lies 0.35 eV lower, by its relaxation alone, once the defect has moved to a site nearby, which isn't counted here. In r²SCAN charge 0 lies 0.30 eV lower, by its relaxation alone, once the defect has moved to a site nearby, which isn't counted here. In r²SCAN charge −1 lies 0.27 eV lower, by its relaxation alone, once the defect has moved to a site nearby, which isn't counted here.", "HSE06": 0.5, "HISS": 0.65, "TASK": 0.33, "r²SCAN": 0.26}, {"member": "50%: a vacancy of Ge, 2.1 Å into the Si₀.₅Ge₀.₅ from interface 1, the (001) interface of Si₀.₅Ge₀.₅ under Si (at Ge106, which was bonded to four Si), from the valence edge of Si₀.₅Ge₀.₅", "note": "In r²SCAN charge 0 lies 0.16 eV lower, by its relaxation alone, once the defect has moved to a site nearby, which isn't counted here. In r²SCAN charge −1 lies 0.39 eV lower, by its relaxation alone, once the defect has moved to a site nearby, which isn't counted here. In r²SCAN charge −2 lies 0.10 eV lower, by its relaxation alone, once the defect has moved to a site nearby, which isn't counted here. A cell of twice the area moves HSE06's energy of charge −2 by -0.22 eV, so the values aren't converged to better than that. In a cell of twice the area, charge −2 relaxed to other bonds, which is part of its change there.", "HSE06": 0.36, "HISS": 0.51, "TASK": 0.26, "r²SCAN": 0.15}, {"member": "100%: a vacancy of Ge, 2.2 Å into the Ge from interface 1, the (001) interface of Ge under Si (at Ge106, which was bonded to four Ge), from the valence edge of Ge", "HSE06": 0.04, "HISS": 0.18, "TASK": -0.08, "r²SCAN": -0.16}], "agreement": {"margin": 0.05, "HISS against HSE06": {"on_each_member's_sign": {"agree": 2, "disagree": 0, "too_close_to_tell": 1}, "on_each_pair's_order": {"agree": 3, "disagree": 0}, "mean_difference": 0.147, "mean_absolute_difference_as_percent_of_the_mean_size": 48.9, "mean_absolute_difference_in_changes_between_members_as_percent_of_their_mean_size": 2.2}, "TASK against HSE06": {"on_each_member's_sign": {"agree": 2, "disagree": 0, "too_close_to_tell": 1}, "on_each_pair's_order": {"agree": 3, "disagree": 0}, "mean_difference": -0.13, "mean_absolute_difference_as_percent_of_the_mean_size": 43.3, "mean_absolute_difference_in_changes_between_members_as_percent_of_their_mean_size": 15.2}, "r²SCAN against HSE06": {"on_each_member's_sign": {"agree": 2, "disagree": 0, "too_close_to_tell": 1}, "on_each_pair's_order": {"agree": 3, "disagree": 0}, "mean_difference": -0.217, "mean_absolute_difference_as_percent_of_the_mean_size": 72.2, "mean_absolute_difference_in_changes_between_members_as_percent_of_their_mean_size": 8.7}}}, {"quantity": "the level −1/−2, in eV over the valence edge that each member names", "methods_and_checks": ["Plane-wave PAW DFT, with waves that fade out about a cutoff of 510 eV and end at 561, the one k-point (¼, ¼, ¼) and 0.01 eV of Gaussian smearing. The meta-GGA r²SCAN and the screened hybrid HSE06 each relaxed all the atoms, at a fixed lattice. Each cell is a periodic stack of 200 to 350 atoms or so, and a charge's images are corrected for in a model of layered dielectrics. Each charge has the lowest form that a search found near that site with the charge kept at the defect. Where a level lies outside the stack's gap, one of its charges is only metastable, and may lie several eV over a form that gives its carrier to the bands. A layer's band edges are calculated apart, in the same functional on a k-mesh, and lined up by the potential at its inner atoms. They are the bulk material's, and lack a thin layer's confinement, though a monolayer's are those of the lone sheet. A crystal's have r²SCAN's shift from spin–orbit coupling, which nothing else has, and a glass's lie in the tails of its bands. Against 10 measured levels of dangling bonds at Si and SiC under SiO₂, HSE06 was 0.58 eV off on average (28% of the gap). That failed our check, as it did no better between like cases than predicting no change. On Si its +1/0 levels were on average 0.31 eV too low (28%), and its 0/−1 levels 0.13 eV too high (12%). On SiC those of a C adatom over a second-layer C, which may not be the measured centre, were 2.01 eV too high (62%). Against 46 measured levels of main-group defects in bulk crystals, placed in the middle of such stacks' channels, HSE06 gave a value for 43, and was 0.13 eV off on average (7% of the gap). That missed our marks, but beat predicting no change between like cases. Against 24 measured levels of transition metals placed likewise, HSE06 was 0.18 eV off on average (13% of the gap). That passed our check. Against 7 measured valence offsets of heterojunctions, HSE06 was 0.12 eV off on average (23% of their size). That missed our marks, but beat predicting no change between like cases. HSE06's isotropic hyperfine couplings were a median of 22% from 9 measured ones. That missed our marks, but beat predicting no change between like cases."], "members": [{"member": "25%: a vacancy of Ge, 2.1 Å into the Si₀.₇₅Ge₀.₂₅ from interface 1, the (001) interface of Si₀.₇₅Ge₀.₂₅ under Si (at Ge106, which was bonded to four Si), from the valence edge of Si₀.₇₅Ge₀.₂₅", "note": "In r²SCAN charge +2 lies 0.39 eV lower, by its relaxation alone, once the defect has moved to a site nearby, which isn't counted here. In r²SCAN charge +1 lies 0.35 eV lower, by its relaxation alone, once the defect has moved to a site nearby, which isn't counted here. In r²SCAN charge 0 lies 0.30 eV lower, by its relaxation alone, once the defect has moved to a site nearby, which isn't counted here. In r²SCAN charge −1 lies 0.27 eV lower, by its relaxation alone, once the defect has moved to a site nearby, which isn't counted here.", "HSE06": 0.52, "HISS": 0.84, "TASK": 0.38, "r²SCAN": 0.33}, {"member": "50%: a vacancy of Ge, 2.1 Å into the Si₀.₅Ge₀.₅ from interface 1, the (001) interface of Si₀.₅Ge₀.₅ under Si (at Ge106, which was bonded to four Si), from the valence edge of Si₀.₅Ge₀.₅", "note": "In r²SCAN charge 0 lies 0.16 eV lower, by its relaxation alone, once the defect has moved to a site nearby, which isn't counted here. In r²SCAN charge −1 lies 0.39 eV lower, by its relaxation alone, once the defect has moved to a site nearby, which isn't counted here. In r²SCAN charge −2 lies 0.10 eV lower, by its relaxation alone, once the defect has moved to a site nearby, which isn't counted here. A cell of twice the area moves HSE06's energy of charge −2 by -0.22 eV, so the values aren't converged to better than that. In a cell of twice the area, charge −2 relaxed to other bonds, which is part of its change there.", "HSE06": 0.36, "HISS": 0.66, "TASK": 0.17, "r²SCAN": 0.14}, {"member": "100%: a vacancy of Ge, 2.2 Å into the Ge from interface 1, the (001) interface of Ge under Si (at Ge106, which was bonded to four Ge), from the valence edge of Ge", "HSE06": 0.29, "HISS": 0.51, "TASK": 0.23, "r²SCAN": 0.07}], "agreement": {"margin": 0.05, "HISS against HSE06": {"on_each_member's_sign": {"agree": 3, "disagree": 0}, "on_each_pair's_order": {"agree": 3, "disagree": 0}, "mean_difference": 0.28, "mean_absolute_difference_as_percent_of_the_mean_size": 71.8, "mean_absolute_difference_in_changes_between_members_as_percent_of_their_mean_size": 43.5}, "TASK against HSE06": {"on_each_member's_sign": {"agree": 3, "disagree": 0}, "on_each_pair's_order": {"agree": 2, "disagree": 1}, "mean_difference": -0.13, "mean_absolute_difference_as_percent_of_the_mean_size": 33.3, "mean_absolute_difference_in_changes_between_members_as_percent_of_their_mean_size": 56.5}, "r²SCAN against HSE06": {"on_each_member's_sign": {"agree": 3, "disagree": 0}, "on_each_pair's_order": {"agree": 3, "disagree": 0}, "mean_difference": -0.21, "mean_absolute_difference_as_percent_of_the_mean_size": 53.8, "mean_absolute_difference_in_changes_between_members_as_percent_of_their_mean_size": 13.0}}}, {"quantity": "the formation energy of charge 0, in eV, with atoms exchanged with their elements", "methods_and_checks": ["Plane-wave PAW DFT, with waves that fade out about a cutoff of 510 eV and end at 561, the one k-point (¼, ¼, ¼) and 0.01 eV of Gaussian smearing. The meta-GGA r²SCAN and the screened hybrid HSE06 each relaxed all the atoms, at a fixed lattice. Each cell is a periodic stack of 200 to 350 atoms or so, and a charge's images are corrected for in a model of layered dielectrics. Each charge has the lowest form that a search found near that site with the charge kept at the defect. Where a level lies outside the stack's gap, one of its charges is only metastable, and may lie several eV over a form that gives its carrier to the bands. A layer's band edges are calculated apart, in the same functional on a k-mesh, and lined up by the potential at its inner atoms. They are the bulk material's, and lack a thin layer's confinement, though a monolayer's are those of the lone sheet. A crystal's have r²SCAN's shift from spin–orbit coupling, which nothing else has, and a glass's lie in the tails of its bands. Against 10 measured levels of dangling bonds at Si and SiC under SiO₂, HSE06 was 0.58 eV off on average (28% of the gap). That failed our check, as it did no better between like cases than predicting no change. On Si its +1/0 levels were on average 0.31 eV too low (28%), and its 0/−1 levels 0.13 eV too high (12%). On SiC those of a C adatom over a second-layer C, which may not be the measured centre, were 2.01 eV too high (62%). Against 46 measured levels of main-group defects in bulk crystals, placed in the middle of such stacks' channels, HSE06 gave a value for 43, and was 0.13 eV off on average (7% of the gap). That missed our marks, but beat predicting no change between like cases. Against 24 measured levels of transition metals placed likewise, HSE06 was 0.18 eV off on average (13% of the gap). That passed our check. Against 7 measured valence offsets of heterojunctions, HSE06 was 0.12 eV off on average (23% of their size). That missed our marks, but beat predicting no change between like cases. HSE06's isotropic hyperfine couplings were a median of 22% from 9 measured ones. That missed our marks, but beat predicting no change between like cases."], "members": [{"member": "25%: a vacancy of Ge, 2.1 Å into the Si₀.₇₅Ge₀.₂₅ from interface 1, the (001) interface of Si₀.₇₅Ge₀.₂₅ under Si (at Ge106, which was bonded to four Si), from the valence edge of Si₀.₇₅Ge₀.₂₅", "note": "In r²SCAN charge +2 lies 0.39 eV lower, by its relaxation alone, once the defect has moved to a site nearby, which isn't counted here. In r²SCAN charge +1 lies 0.35 eV lower, by its relaxation alone, once the defect has moved to a site nearby, which isn't counted here. In r²SCAN charge 0 lies 0.30 eV lower, by its relaxation alone, once the defect has moved to a site nearby, which isn't counted here. In r²SCAN charge −1 lies 0.27 eV lower, by its relaxation alone, once the defect has moved to a site nearby, which isn't counted here.", "HSE06": 4.08, "HISS": 4.72, "r²SCAN": 3.88}, {"member": "50%: a vacancy of Ge, 2.1 Å into the Si₀.₅Ge₀.₅ from interface 1, the (001) interface of Si₀.₅Ge₀.₅ under Si (at Ge106, which was bonded to four Si), from the valence edge of Si₀.₅Ge₀.₅", "note": "In r²SCAN charge 0 lies 0.16 eV lower, by its relaxation alone, once the defect has moved to a site nearby, which isn't counted here. In r²SCAN charge −1 lies 0.39 eV lower, by its relaxation alone, once the defect has moved to a site nearby, which isn't counted here. In r²SCAN charge −2 lies 0.10 eV lower, by its relaxation alone, once the defect has moved to a site nearby, which isn't counted here. A cell of twice the area moves HSE06's energy of charge −2 by -0.22 eV, so the values aren't converged to better than that. In a cell of twice the area, charge −2 relaxed to other bonds, which is part of its change there.", "HSE06": 3.61, "HISS": 4.3, "r²SCAN": 3.47}, {"member": "100%: a vacancy of Ge, 2.2 Å into the Ge from interface 1, the (001) interface of Ge under Si (at Ge106, which was bonded to four Ge), from the valence edge of Ge", "HSE06": 1.91, "HISS": 2.65, "r²SCAN": 1.83}], "agreement": {"margin": 0.05, "all methods": {"on_each_member's_sign": {"agree": 3, "disagree": 0}, "on_each_pair's_order": {"agree": 3, "disagree": 0}}, "HISS against HSE06": {"on_each_member's_sign": {"agree": 3, "disagree": 0}, "on_each_pair's_order": {"agree": 3, "disagree": 0}, "mean_difference": 0.69, "mean_absolute_difference_as_percent_of_the_mean_size": 21.6, "mean_absolute_difference_in_changes_between_members_as_percent_of_their_mean_size": 4.6}, "r²SCAN against HSE06": {"on_each_member's_sign": {"agree": 3, "disagree": 0}, "on_each_pair's_order": {"agree": 3, "disagree": 0}, "mean_difference": -0.14, "mean_absolute_difference_as_percent_of_the_mean_size": 4.4, "mean_absolute_difference_in_changes_between_members_as_percent_of_their_mean_size": 5.5}}}, {"quantity": "the formation energy of charge −1, in eV, with atoms exchanged with their elements and the Fermi level at the valence edge that each member names", "methods_and_checks": ["Plane-wave PAW DFT, with waves that fade out about a cutoff of 510 eV and end at 561, the one k-point (¼, ¼, ¼) and 0.01 eV of Gaussian smearing. The meta-GGA r²SCAN and the screened hybrid HSE06 each relaxed all the atoms, at a fixed lattice. Each cell is a periodic stack of 200 to 350 atoms or so, and a charge's images are corrected for in a model of layered dielectrics. Each charge has the lowest form that a search found near that site with the charge kept at the defect. Where a level lies outside the stack's gap, one of its charges is only metastable, and may lie several eV over a form that gives its carrier to the bands. A layer's band edges are calculated apart, in the same functional on a k-mesh, and lined up by the potential at its inner atoms. They are the bulk material's, and lack a thin layer's confinement, though a monolayer's are those of the lone sheet. A crystal's have r²SCAN's shift from spin–orbit coupling, which nothing else has, and a glass's lie in the tails of its bands. Against 10 measured levels of dangling bonds at Si and SiC under SiO₂, HSE06 was 0.58 eV off on average (28% of the gap). That failed our check, as it did no better between like cases than predicting no change. On Si its +1/0 levels were on average 0.31 eV too low (28%), and its 0/−1 levels 0.13 eV too high (12%). On SiC those of a C adatom over a second-layer C, which may not be the measured centre, were 2.01 eV too high (62%). Against 46 measured levels of main-group defects in bulk crystals, placed in the middle of such stacks' channels, HSE06 gave a value for 43, and was 0.13 eV off on average (7% of the gap). That missed our marks, but beat predicting no change between like cases. Against 24 measured levels of transition metals placed likewise, HSE06 was 0.18 eV off on average (13% of the gap). That passed our check. Against 7 measured valence offsets of heterojunctions, HSE06 was 0.12 eV off on average (23% of their size). That missed our marks, but beat predicting no change between like cases. HSE06's isotropic hyperfine couplings were a median of 22% from 9 measured ones. That missed our marks, but beat predicting no change between like cases."], "members": [{"member": "25%: a vacancy of Ge, 2.1 Å into the Si₀.₇₅Ge₀.₂₅ from interface 1, the (001) interface of Si₀.₇₅Ge₀.₂₅ under Si (at Ge106, which was bonded to four Si), from the valence edge of Si₀.₇₅Ge₀.₂₅", "note": "In r²SCAN charge +2 lies 0.39 eV lower, by its relaxation alone, once the defect has moved to a site nearby, which isn't counted here. In r²SCAN charge +1 lies 0.35 eV lower, by its relaxation alone, once the defect has moved to a site nearby, which isn't counted here. In r²SCAN charge 0 lies 0.30 eV lower, by its relaxation alone, once the defect has moved to a site nearby, which isn't counted here. In r²SCAN charge −1 lies 0.27 eV lower, by its relaxation alone, once the defect has moved to a site nearby, which isn't counted here.", "HSE06": 4.57, "HISS": 5.37, "r²SCAN": 4.14}, {"member": "50%: a vacancy of Ge, 2.1 Å into the Si₀.₅Ge₀.₅ from interface 1, the (001) interface of Si₀.₅Ge₀.₅ under Si (at Ge106, which was bonded to four Si), from the valence edge of Si₀.₅Ge₀.₅", "note": "In r²SCAN charge 0 lies 0.16 eV lower, by its relaxation alone, once the defect has moved to a site nearby, which isn't counted here. In r²SCAN charge −1 lies 0.39 eV lower, by its relaxation alone, once the defect has moved to a site nearby, which isn't counted here. In r²SCAN charge −2 lies 0.10 eV lower, by its relaxation alone, once the defect has moved to a site nearby, which isn't counted here. A cell of twice the area moves HSE06's energy of charge −2 by -0.22 eV, so the values aren't converged to better than that. In a cell of twice the area, charge −2 relaxed to other bonds, which is part of its change there.", "HSE06": 3.97, "HISS": 4.81, "r²SCAN": 3.62}, {"member": "100%: a vacancy of Ge, 2.2 Å into the Ge from interface 1, the (001) interface of Ge under Si (at Ge106, which was bonded to four Ge), from the valence edge of Ge", "HSE06": 1.95, "HISS": 2.83, "r²SCAN": 1.67}], "agreement": {"margin": 0.05, "all methods": {"on_each_member's_sign": {"agree": 3, "disagree": 0}, "on_each_pair's_order": {"agree": 3, "disagree": 0}}, "HISS against HSE06": {"on_each_member's_sign": {"agree": 3, "disagree": 0}, "on_each_pair's_order": {"agree": 3, "disagree": 0}, "mean_difference": 0.84, "mean_absolute_difference_as_percent_of_the_mean_size": 24.0, "mean_absolute_difference_in_changes_between_members_as_percent_of_their_mean_size": 3.1}, "r²SCAN against HSE06": {"on_each_member's_sign": {"agree": 3, "disagree": 0}, "on_each_pair's_order": {"agree": 3, "disagree": 0}, "mean_difference": -0.353, "mean_absolute_difference_as_percent_of_the_mean_size": 10.1, "mean_absolute_difference_in_changes_between_members_as_percent_of_their_mean_size": 5.7}}}, {"quantity": "the formation energy of charge −2, in eV, with atoms exchanged with their elements and the Fermi level at the valence edge that each member names", "methods_and_checks": ["Plane-wave PAW DFT, with waves that fade out about a cutoff of 510 eV and end at 561, the one k-point (¼, ¼, ¼) and 0.01 eV of Gaussian smearing. The meta-GGA r²SCAN and the screened hybrid HSE06 each relaxed all the atoms, at a fixed lattice. Each cell is a periodic stack of 200 to 350 atoms or so, and a charge's images are corrected for in a model of layered dielectrics. Each charge has the lowest form that a search found near that site with the charge kept at the defect. Where a level lies outside the stack's gap, one of its charges is only metastable, and may lie several eV over a form that gives its carrier to the bands. A layer's band edges are calculated apart, in the same functional on a k-mesh, and lined up by the potential at its inner atoms. They are the bulk material's, and lack a thin layer's confinement, though a monolayer's are those of the lone sheet. A crystal's have r²SCAN's shift from spin–orbit coupling, which nothing else has, and a glass's lie in the tails of its bands. Against 10 measured levels of dangling bonds at Si and SiC under SiO₂, HSE06 was 0.58 eV off on average (28% of the gap). That failed our check, as it did no better between like cases than predicting no change. On Si its +1/0 levels were on average 0.31 eV too low (28%), and its 0/−1 levels 0.13 eV too high (12%). On SiC those of a C adatom over a second-layer C, which may not be the measured centre, were 2.01 eV too high (62%). Against 46 measured levels of main-group defects in bulk crystals, placed in the middle of such stacks' channels, HSE06 gave a value for 43, and was 0.13 eV off on average (7% of the gap). That missed our marks, but beat predicting no change between like cases. Against 24 measured levels of transition metals placed likewise, HSE06 was 0.18 eV off on average (13% of the gap). That passed our check. Against 7 measured valence offsets of heterojunctions, HSE06 was 0.12 eV off on average (23% of their size). That missed our marks, but beat predicting no change between like cases. HSE06's isotropic hyperfine couplings were a median of 22% from 9 measured ones. That missed our marks, but beat predicting no change between like cases."], "members": [{"member": "25%: a vacancy of Ge, 2.1 Å into the Si₀.₇₅Ge₀.₂₅ from interface 1, the (001) interface of Si₀.₇₅Ge₀.₂₅ under Si (at Ge106, which was bonded to four Si), from the valence edge of Si₀.₇₅Ge₀.₂₅", "note": "In r²SCAN charge +2 lies 0.39 eV lower, by its relaxation alone, once the defect has moved to a site nearby, which isn't counted here. In r²SCAN charge +1 lies 0.35 eV lower, by its relaxation alone, once the defect has moved to a site nearby, which isn't counted here. In r²SCAN charge 0 lies 0.30 eV lower, by its relaxation alone, once the defect has moved to a site nearby, which isn't counted here. In r²SCAN charge −1 lies 0.27 eV lower, by its relaxation alone, once the defect has moved to a site nearby, which isn't counted here.", "HSE06": 5.09, "HISS": 6.21, "r²SCAN": 4.47}, {"member": "50%: a vacancy of Ge, 2.1 Å into the Si₀.₅Ge₀.₅ from interface 1, the (001) interface of Si₀.₅Ge₀.₅ under Si (at Ge106, which was bonded to four Si), from the valence edge of Si₀.₅Ge₀.₅", "note": "In r²SCAN charge 0 lies 0.16 eV lower, by its relaxation alone, once the defect has moved to a site nearby, which isn't counted here. In r²SCAN charge −1 lies 0.39 eV lower, by its relaxation alone, once the defect has moved to a site nearby, which isn't counted here. In r²SCAN charge −2 lies 0.10 eV lower, by its relaxation alone, once the defect has moved to a site nearby, which isn't counted here. A cell of twice the area moves HSE06's energy of charge −2 by -0.22 eV, so the values aren't converged to better than that. In a cell of twice the area, charge −2 relaxed to other bonds, which is part of its change there.", "HSE06": 4.34, "HISS": 5.47, "r²SCAN": 3.75}, {"member": "100%: a vacancy of Ge, 2.2 Å into the Ge from interface 1, the (001) interface of Ge under Si (at Ge106, which was bonded to four Ge), from the valence edge of Ge", "HSE06": 2.25, "HISS": 3.35, "r²SCAN": 1.74}], "agreement": {"margin": 0.05, "all methods": {"on_each_member's_sign": {"agree": 3, "disagree": 0}, "on_each_pair's_order": {"agree": 3, "disagree": 0}}, "HISS against HSE06": {"on_each_member's_sign": {"agree": 3, "disagree": 0}, "on_each_pair's_order": {"agree": 3, "disagree": 0}, "mean_difference": 1.12, "mean_absolute_difference_as_percent_of_the_mean_size": 28.7, "mean_absolute_difference_in_changes_between_members_as_percent_of_their_mean_size": 1.1}, "r²SCAN against HSE06": {"on_each_member's_sign": {"agree": 3, "disagree": 0}, "on_each_pair's_order": {"agree": 3, "disagree": 0}, "mean_difference": -0.573, "mean_absolute_difference_as_percent_of_the_mean_size": 14.7, "mean_absolute_difference_in_changes_between_members_as_percent_of_their_mean_size": 3.9}}}]}